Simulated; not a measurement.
{"formula": "Na8SnSi6O18", "space_group": "R-3m", "property": "electronic permittivity and Born charges", "method": {"name": "HSE06 perturbation theory, with the ions held, on the structure from r²SCAN", "program": "dft", "known_error": "In our tests of HSE06 on 19 crystals without moments, the electronic permittivity was typically 2% from the measured one, and at worst 35% too low."}, "notes": ["The indices and the reflectance, at normal incidence, hold well below the gap and above the vibrations, and the polarisability is by Clausius and Mossotti's relation. A single permittivity is a mean over directions, and the single index and the reflectance follow from the mean electronic permittivity. The principal indices are listed lowest first, and the birefringence is their spread.", "Tensors have x along a and y in the plane of a and b, and a Born tensor is that of the atom at its site's listed position, with a row for each direction of the field. An element's sites are numbered in the structure's order.", "The structure's stability wasn't tested in HSE06.", "The values leave out spin–orbit coupling.", "The remaining notes are on the crystal's structure and ground state.", "The gap in r²SCAN is typically 20 to 30% too narrow, by our tests."], "values": {"electronic_permittivity": 2.49, "refractive_index": 1.58, "principal_refractive_indices": [1.575, 1.578, 1.578], "birefringence": 0.002, "reflectance_below_the_gap": 0.05, "electronic_polarisability_Å3_per_formula_unit": 31.3, "electronic_permittivity_tensor": [[2.49, 0, 0], [0, 2.49, 0], [0, 0, 2.48]], "born_charges_e": [{"site": "Na1", "mean": 1.08, "tensor": [[1.03, 0, 0], [0, 1.03, 0], [0, 0, 1.18]]}, {"site": "Na2", "mean": 1.08, "tensor": [[1.09, 0, 0], [0, 1.04, -0.11], [0, -0.07, 1.12]]}, {"site": "Na3", "mean": 1.11, "tensor": [[1.16, 0, 0], [0, 1.05, -0.06], [0, -0.13, 1.13]]}, {"site": "Sn", "mean": 4.14, "tensor": [[4.25, 0, 0], [0, 4.25, 0], [0, 0, 3.92]]}, {"site": "Si", "mean": 3.15, "tensor": [[3.21, 0.02, 0.18], [0.02, 3.23, -0.1], [0.37, -0.21, 3.01]]}, {"site": "O1", "mean": -1.88, "tensor": [[-1.2, 0, 0], [0, -2.62, 1.04], [0, 0.9, -1.83]]}, {"site": "O2", "mean": -1.81, "tensor": [[-2.31, 0.59, -0.26], [0.59, -1.63, 0.15], [-0.47, 0.27, -1.5]]}, {"site": "O3", "mean": -1.6, "tensor": [[-1.49, 0.03, 0.19], [0.03, -1.45, -0.11], [0.19, -0.11, -1.85]]}]}, "structure": {"cell": {"a": 10.195, "c": 13.205}, "sites": [["Na", "6c", 0, 0, 0.2433], ["Na", "9d", 0.5, 0, 0.5], ["Na", "9e", 0.5, 0, 0], ["Sn", "3a", 0, 0, 0], ["Si", "18h", 0.1522, 0.8478, 0.5692], ["O", "18g", 0.2578, 0, 0.5], ["O", "18h", 0.0894, 0.9106, 0.099], ["O", "18h", 0.1125, 0.8875, 0.6761]], "relaxed_in": "r²SCAN", "starting_structure": "a calculated one from the Materials Project"}, "ground_state": {"method": "r²SCAN", "program": "dft", "energy_above_hull_meV_per_atom": 0, "magnetic_order": "none"}, "run_times": {"this_property": ["HSE06 single point (33 atoms, 2×2×2 k-mesh): 16 s on 16 vCPUs (AMD EPYC).", "HSE06 DFPT permittivity and Born charges with their ground state (33 atoms, 2×2×2 k-mesh, further k-points of its own for the field's response): 73 s on 16 vCPUs (AMD EPYC).", "Together these used 24 vCPU-minutes."]}}